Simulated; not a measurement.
{"formula": "HgIn2Te4", "space_group": "I-42m", "property": "relaxed structure and ground state", "method": {"name": "AM05", "program": "VASP 6.6.1", "in_general": "The crystal is relaxed with density functional theory in VASP, a plane-wave PAW code, using AM05, a GGA functional, with spin. DFT starts from a learned potential's guess (PET-MAD or PET-OMat) where that lies near the starting structure, and from the starting structure too where the guess goes far. A few collinear magnetic orders are tried wherever a moment survives, and the relaxation keeps the starting symmetry unless such an order lowers it. All this is at 0 K, for perfectly ordered crystals, without zero-point energy, spin–orbit coupling, a Hubbard U or long-range dispersion forces. VASP gives the energies, forces and stresses, and our own optimiser moves the atoms and the cell, with the stress corrected for the finite cutoff.", "caveats": ["Spin–orbit coupling, which is left out, may narrow or close this gap. In our tests on 257 tellurides, pooled over methods from PBE and r²SCAN to hybrids and G₀W₀, it took 0.2 eV off the gap in the median, and up to 0.6.", "Two orderings of Hg and In have been reported. This is the one in I-42m, and the one in I-4 is calculated apart."]}, "values": {"volume_Å3_per_atom": 35.21, "density_g_per_cm3": 6.34, "formation_energy_eV_per_atom": -0.281, "band_gap_eV": 0.46, "least_direct_gap_eV": 0.46, "magnetic_order": "none"}, "structure": {"cell": {"a": 6.225, "c": 12.72}, "sites": [["Hg", "2a", 0, 0, 0], ["In", "4d", 0, 0.5, 0.25], ["Te", "8i", 0.2785, 0.2785, 0.113]], "relaxed_in": "AM05", "starting_structure": "a guess, made by ordering Hg and In as in a defect stannite, in the cell of an entry of the Crystallography Open Database", "before_relaxation": {"space_group": "I-42m", "cell": {"a": 6.186, "c": 12.37}, "sites": [["Hg", "2a", 0, 0, 0], ["In", "4d", 0, 0.5, 0.25], ["Te", "8i", 0.273, 0.273, 0.113]]}}, "notes_on_the_results": {"notes": ["Relaxed HgIn₂Te₄: space group I-42m, 7 atoms in the primitive cell, 35.21 Å³ per atom, 6.34 g/cm³", "Neighbours: Hg has 4 Te at 2.84 Å [HgTe₄ tetrahedron, angles 105 to 119°]. In has 4 Te at 2.82 Å [InTe₄ tetrahedron, angles 104 to 112°]. Te has 2 In at 2.82 Å and 1 Hg at 2.84 Å.", "Formation energy: −0.281 eV per atom, from solid Hg (space group R-3m), tetragonal In (space group I4/mmm) and trigonal Te (space group P3_121).", "Magnetism: no moments survive from a start with parallel spins.", "Band gap (AM05): 0.46 eV, direct, at Γ. Spin–orbit coupling, which is left out, may narrow or close this gap. In our tests on 257 tellurides, pooled over methods from PBE and r²SCAN to hybrids and G₀W₀, it took 0.2 eV off the gap in the median, and up to 0.6."]}, "run_times": {"this_calculation": ["The learned potential PET-MAD, first guess at the structure, which DFT may not use (7 atoms): 16 s on 4 vCPUs (AMD EPYC).", "VASP, AM05 single point, 2 runs (7 atoms): 30 s (16 k-points, spin-polarised, light settings) and 56 s (128 k-points) on 16 vCPUs (AMD EPYC).", "The learned potential PET-OMat, finite-difference Hessian to precondition DFT's relaxation, 2 runs (7 atoms): 10 to 11 s each on 4 vCPUs (AMD EPYC).", "VASP, AM05 relaxation, 2 runs (7 atoms, 3 steps): 54 s (36 k-points) and 73 s (75 k-points) on 16 vCPUs (AMD EPYC).", "VASP, AM05 single point with band energies (7 atoms, 75 k-points, bands at 93 k-points): 1.9 min on 16 vCPUs (Intel Xeon).", "Together these used 90 vCPU-minutes."]}}